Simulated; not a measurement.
{"formula": "K5AuO2I2", "space_group": "Pbam", "property": "band gap under pressure", "method": {"name": "r²SCAN+rVV10, from cells of slightly less and more volume with the shape and atoms relaxed, at 0 K", "program": "dft", "known_error": "In our tests of r²SCAN on nine mostly stiff crystals without moments, the gap's dE/d ln V was on average 1.0 eV from the measured one and its dE/dP 7 meV per GPa, though a soft crystal's error per GPa can be many times that."}, "notes": ["The slopes leave out spin–orbit coupling, which can change them.", "The remaining notes are on the crystal's structure and ground state.", "In our tests on compounds of Rh, Ir, Pd, Pt or Au with oxygen or a halogen, the gap in r²SCAN+rVV10 was typically 30 to 50% narrower than HSE06's, which may itself be too wide."], "structure": {"cell": {"a": 7.131, "b": 13.928, "c": 5.459}, "sites": [["K", "2a", 0, 0, 0], ["K", "4g", 0.0966, 0.2608, 0], ["K", "4h", 0.1684, 0.6008, 0.5], ["Au", "2c", 0, 0.5, 0], ["O", "4g", 0.1837, 0.6108, 0], ["I", "4h", 0.1537, 0.8551, 0.5]], "relaxed_in": "r²SCAN+rVV10", "starting_structure": "a measured one from the Crystallography Open Database"}, "values": {"gap_slope_with_pressure_meV_per_GPa": 145, "gap_slope_with_log_volume_eV": -3.92, "least_direct_gap_slope_with_log_volume_eV": -4.21, "hydrostatic_bulk_modulus_GPa": 27.0}, "ground_state": {"method": "r²SCAN+rVV10", "program": "dft", "energy_above_hull_meV_per_atom": 0, "band_gap_eV": 2.56, "band_gap_with_spin_orbit_eV": 2.46, "magnetic_order": "none"}, "notes_on_the_results": {"notes": ["With 2% less and more volume (steps of 0.02 in ln V), and the shape and atoms relaxed, the pressure changes by +0.57 and −0.51 GPa, which is a bulk modulus of 27.0 GPa. Each 1% of volume changes a by 0.37%, b by 0.29% and c by 0.34%.", "The r²SCAN+rVV10 gap changes by +78 meV when squeezed and by −79 meV when stretched, so dE/d ln V is −3.92 eV and dE/dP is 145.2 meV per GPa.", "The least direct gap changes by +84 meV when squeezed and by −84 meV when stretched, so its dE/d ln V is −4.21 eV and its dE/dP is 155.8 meV per GPa."]}, "run_times": {"this_property": ["r²SCAN+rVV10 relaxation in a fixed cell, 6 runs (20 atoms, 80 k-points): from 16 s (1 step) to 37 s (4 steps) on 16 vCPUs (AMD EPYC), summing to 2.4 min.", "r²SCAN+rVV10 single point with band energies, 3 runs (20 atoms, 24 k-points): from 11 s (bands at 25 k-points) to 14 s (bands at 30 k-points) on 16 vCPUs (AMD EPYC), summing to 37 s.", "Together these used 48 vCPU-minutes."]}}